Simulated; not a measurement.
{"formula": "RbLiSr2Br6", "space_group": "R3", "property": "relaxed structure and formation energy", "method": {"name": "r²SCAN+rVV10", "program": "dft"}, "notes": ["A learned potential took the relaxation's first steps, and DFT finished it. No distortion of lower symmetry was looked for, except any that an order of spins or orbitals brings, so the crystal may be unstable against one.", "The hull is built from a list of measured and predicted phases of these elements, in the same method. Most of those were relaxed by a learned potential and then loosely by DFT, which in a few left the potential's cell as it was.", "A label such as Sr1 counts that element's sites, in the structure's order.", "The formation energy is relative to bcc Rb, bcc Li, fcc Sr (ferromagnetic in r²SCAN+rVV10, unlike the real metal; the moments lower that metal by about 8 meV per Sr atom) and solid Br₂.", "Our list of phases has no other structure of this formula, so none was compared.", "The gap of a halide in r²SCAN+rVV10 is typically 25 to 35% too narrow, by our tests."], "structure": {"cell": {"a": 7.693, "c": 20.519}, "sites": [["Rb", "3a", 0, 0, 0], ["Li", "3a", 0, 0, 0.4725], ["Sr", "3a", 0, 0, 0.2797], ["Sr", "3a", 0, 0, 0.795], ["Br", "9b", 0.0162, 0.3293, 0.5466], ["Br", "9b", 0.0309, 0.6164, 0.0523]], "relaxed_in": "r²SCAN+rVV10", "before_relaxation": {"source": "a calculated one from the Alexandria database", "space_group": "R3", "cell": {"a": 7.83, "c": 20.984}, "sites": [["Rb", "3a", 0, 0, 0], ["Li", "3a", 0, 0, 0.4684], ["Sr", "3a", 0, 0, 0.2794], ["Sr", "3a", 0, 0, 0.7948], ["Br", "9b", 0.0135, 0.3368, 0.5451], ["Br", "9b", 0.0323, 0.6143, 0.0525]]}}, "values": {"formation_energy_eV_per_atom": -2.134, "energy_above_hull_meV_per_atom": 90, "cohesive_energy_eV_per_atom": 3.66, "band_gap_eV": 5.11, "gap_is_direct": true, "least_direct_gap_eV": 5.11, "density_g_per_cm3": 3.54, "volume_Å3_per_atom": 35.05, "magnetic_order": "none", "dimensions_of_bonding": 3, "is_polar": true, "nearest_neighbours_Å": {"Li–Br": 2.8, "Sr–Br": 2.99, "Rb–Br": 3.26}, "neighbours": {"Rb": "6 Br (3 at 3.26 and 3 at 3.53 Å) [RbBr₆ octahedron, angles 77 to 110°]", "Li": "6 Br (3 at 2.80 and 3 at 2.90 Å) [LiBr₆ octahedron, angles 84 to 97°]", "Sr1": "6 Br (3 at 3.03 and 3 at 3.06 Å) [SrBr₆ octahedron, angles 75 to 101°]", "Sr2": "6 Br (3 at 2.99 and 3 at 3.07 Å) [SrBr₆ octahedron, angles 78 to 97°]", "Br1": "1 Li at 2.90 Å, 2 Sr at 3.03 and 3.07 Å and 1 Rb at 3.53 Å", "Br2": "1 Li at 2.80 Å, 2 Sr at 2.99 and 3.06 Å and 1 Rb at 3.26 Å"}, "shortest_distances_of_other_pairs_Å": {"Li–Sr": 3.96}, "lowest_mixture_of_other_formulas": [{"formula": "RbSr2Br5", "space_group": "P2_1/c", "share_of_atoms": 0.8, "formation_energy_eV_per_atom": -2.347, "structure_is_from": "the Materials Project"}, {"formula": "LiBr", "space_group": "Fm-3m", "share_of_atoms": 0.2, "formation_energy_eV_per_atom": -1.736, "structure_is_from": "the Materials Project"}], "energy_above_that_mixture_meV_per_atom": 90}, "notes_on_the_results": {"notes": ["Through its 6 Br, Li shares a face with 1 Sr, edges with 3 Sr, and corners with 3 Sr. Through its 6 Br, Sr1 shares a face with 1 Li, and corners with 3 Li and 6 Sr (Sr–Br–Sr 126 to 147°). Through its 6 Br, Sr2 shares edges with 3 Li, and corners with 6 Sr (Sr–Br–Sr 126 to 147°). That count leaves out Rb.", "No moments survive from a start with parallel spins.", "The band gap is direct, at Γ. The valence bands are as high at the zone-boundary point k = (0.5, 0, 0.5), to within 0.01 eV. Here k is in the reciprocal axes of the conventional cell."], "on_the_method": {"known_error": "On compounds with a large volume per atom in our tests, it missed measured formation enthalpies by 0.06 eV per atom and volumes by 1.7% on average. Its competing phases and elements may have used any of our builds. Put on one zero, their energies agreed within 0.13 meV per atom in nine of ten, but about one magnetic run in fifty ended in another state."}}, "run_times": {"relaxation_and_ground_state": ["The learned potential PET-MAD, first guess at the structure, which DFT may not use (10 atoms): 9 s on 4 vCPUs (Intel Xeon).", "r²SCAN+rVV10 single point (10 atoms, 3×3×3 k-mesh, spin-polarised): 16 s on 4 vCPUs (Intel Xeon).", "r²SCAN+rVV10 relaxation (10 atoms, 3×3×3 k-mesh, 6 steps): 24 s on 4 vCPUs (Intel Xeon).", "r²SCAN+rVV10 relaxation (10 atoms, 5×5×5 k-mesh, 2 steps): 12 s on 16 vCPUs (Intel Xeon).", "r²SCAN+rVV10 single point with band energies (10 atoms, 3×3×3 k-mesh, bands at 50 k-points): 13 s on 16 vCPUs (Intel Xeon).", "r²SCAN+rVV10 single point with band energies (10 atoms, 3×3×3 k-mesh, bands at 25 k-points): 17 s on 4 vCPUs (Intel Xeon).", "Together these used 11 vCPU-minutes."]}}